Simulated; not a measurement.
{"material": "Sr on 6H-SiC(0001)", "family": "contacts to silicon carbide", "design": {"semiconductor": "6H-SiC", "face": "(0001)", "contact": "Sr"}, "name": "Sr on 6H-SiC(0001)", "semiconductor": "6H-SiC", "semiconductor_face": "(0001)", "contact": "Sr", "contact_structure": "fcc", "contact_space_group": "Fm-3m", "spin": "none, so any magnetic order is left out", "terminating_element": null, "segregated_element": null, "method": "Periodic cells of alternating semiconductor and contact, each with two interfaces and its own orientation of the contact, which takes the strain. The learned potential PET-MAD chose each cell's endings and arrangement. Our DFT code then relaxed all but the semiconductor's middle in r²SCAN (PAW, 480 eV). A barrier joins r²SCAN's Fermi level to the bulk's HSE06 band edges through the electrostatic potential in that middle, with spin–orbit coupling in the valence edge. It is the named face's, and the interface energy is the mean of that face's and the opposite one's. The interface energy is against the bulk semiconductor and the strained contact, whose strain energy is the learned potential's, at the chemical potentials given, which are in the middle of any range that is left free, and against the pure element for any added atoms. That with no reservoir has each cell at the potentials that favour it least, of those that the two crystals allow. A relaxation has settled once its forces are under 0.12 eV/Å and the next step promises under 0.03 eV, or once they are under 0.35 eV/Å and two steps have gained under 0.03 eV.", "check_against_measurements": {"summary": "This method failed its comparison with measurements on such contacts. Against 8 published barriers of cleanly laid or reacted contacts on bare 6H-SiC, it was 0.39 eV off (root mean square), and 0.18 eV too high on average. Seven more, on oxygen-covered 3C-SiC, were 0.71 eV too low. Over all 15, the difference between two contacts was 0.51 eV off, which is worse than the 0.41 eV of predicting none, and had the right sign in only 12 of 23 pairs that differ by 0.2 eV or more. Most compounds, and interface energies, are unchecked. The calculated gaps are 0.11 to 0.14 eV under the measured ones in Hara's thesis (Kyoto University). So these values are this method's, and aren't known to be a real contact's.", "properties": {}}, "notes": ["on this polar face the barrier is rough, as the potential's slope in the semiconductor's middle is followed in a straight line to the face", "every interface is clean and at 0 K; the search lets the outer 3 to 4 Å of each crystal mix, which for a reactive metal can take up most or all of the contact, as that may be only 11 Å thick", "the search is short and can miss the lowest arrangement, and the barriers have no image lowering or band bending", "the k-mesh is shifted to leave out the zone's centre, so states at a band's very edge aren't sampled; a negative barrier means that the Fermi level lies in the band, and its size is rough", "VASP supplied the band edges' small steps from the k-mesh to the true extrema, and the spin–orbit shift", "the search could add or remove outer atoms, so the element that meets the contact needn't be the one that usually ends this face"], "electron_barrier_eV": 1.04, "hole_barrier_eV": 1.87, "hse06_band_gap_eV": 2.91, "interface_energy_J_per_m2": 1.34, "interface_energy_with_no_reservoir_J_per_m2": 1.38, "values_are": "means over the cells", "cells_without_a_result": 0, "barrier_standard_error_eV": 0.36, "barrier_standard_error_is": "from these cells' scatter", "chemical_potentials_against_the_elements_eV": {"Si": -0.36, "C": -0.36, "Sr": 0.0}, "cells": [{"contact_face": "(111)", "contact_strains_percent": [-5.7, -5.7], "area_angstrom2": 57.4, "formula": "C63Si63Sr20", "electron_barrier_eV": 0.68, "hole_barrier_eV": 2.23, "interface_energy_J_per_m2": 1.27, "rough_electron_barrier_at_the_opposite_face_eV": 2.68, "k_mesh": [4, 4, 1], "largest_force_eV_per_angstrom": 0.18, "relaxation_settled": true, "thickest_mixed_layer_angstrom": 0.0, "contact_atoms": 20, "contact_atoms_over_3.6_angstrom_from_the_semiconductors": 12, "structure_from_the_learned_potential": {"lattice_angstrom": [[-1.538, 7.993, 0.0], [-6.153, -5.329, 0.0], [-0.744, -4.899, 40.161]], "species": ["Sr", "Sr", "Sr", "Sr", "C", "C", "C", "C", "C", "C", "C", "Si", "Si", "Si", "Si", "Si", "Si", "Si", "C", "C", "C", "C", "C", "C", "C", "Si", "Si", "Si", "Si", "Si", "Si", "Si", "C", "C", "C", "C", "C", "C", "C", "Si", "Si", "Si", "Si", "Si", "Si", "Si", "C", "C", "C", "C", "C", "C", "C", "Si", "Si", "Si", "Si", "Si", "Si", "Si", "C", "C", "C", "C", "C", "C", "C", "Si", "Si", "Si", "Si", "Si", "Si", "Si", "C", "C", "C", "C", "C", "C", "C", "Si", "Si", "Si", "Si", "Si", "Si", "Si", "C", "C", "C", "C", "C", "C", "C", "Si", "Si", "Si", "Si", "Si", "Si", "Si", "C", "C", "C", "C", "C", "C", "C", "Si", "Si", "Si", "Si", "Si", "Si", "Si", "Si", "C", "C", "C", "C", "C", "C", "C", "Si", "Si", "Si", "Si", "Si", "Si", "Sr", "Sr", "Sr", "Sr", "Sr", "Sr", "Sr", "Sr", "Sr", "Sr", "Sr", "Sr", "Sr", "Sr", "Sr", "Sr"], "cartesian_positions_angstrom": [[-4.624, -0.883, -12.499], [-2.807, 5.747, -12.396], [-5.129, 2.703, -12.399], [-1.329, 2.219, -12.397], [-3.08, 3.553, -10.543], [-4.638, 0.877, -10.428], [-3.079, -1.753, -10.428], [-6.136, -1.789, -10.427], [-1.537, 0.888, -10.336], [-1.542, 6.221, -10.338], [-6.159, 3.548, -10.334], [-1.522, 4.428, -9.84], [-4.617, 4.464, -9.839], [-3.101, 1.766, -9.839], [-6.177, 1.756, -9.778], [-6.129, -3.562, -9.779], [-1.547, -0.859, -9.779], [-4.618, -0.889, -9.738], [-4.602, 4.443, -7.883], [-1.544, 4.428, -7.884], [-3.087, 1.788, -7.883], [-4.616, -0.888, -7.841], [-6.152, 1.771, -7.843], [-6.152, -3.548, -7.843], [-1.543, -0.889, -7.843], [-1.544, 2.662, -7.26], [-4.616, 2.67, -7.259], [-3.073, 5.326, -7.259], [-3.074, 0.013, -7.249], [-4.606, -2.673, -7.248], [-6.167, -0.005, -7.248], [-6.154, -5.329, -7.243], [-4.612, -2.666, -5.34], [-6.158, -0.004, -5.34], [-3.08, 0.005, -5.34], [-4.615, 2.666, -5.344], [-0.001, -0.0, -5.336], [-1.541, 2.665, -5.344], [-3.078, 5.328, -5.344], [-6.155, -3.552, -4.732], [-1.542, 4.439, -4.73], [-4.616, -0.888, -4.731], [-6.154, 1.776, -4.732], [-1.54, -0.888, -4.732], [-3.077, 1.78, -4.73], [-4.613, 4.439, -4.73], [-6.153, -3.553, -2.831], [-1.538, 4.441, -2.831], [-4.615, -0.888, -2.831], [-6.153, 1.776, -2.831], [-1.538, -0.888, -2.831], [-3.077, 1.776, -2.831], [-4.615, 4.441, -2.831], [-1.538, 0.888, -2.204], [-3.077, 3.553, -2.204], [-6.153, -1.776, -2.204], [-1.538, 6.217, -2.204], [-3.077, -1.776, -2.204], [-4.615, 0.888, -2.204], [-6.153, 3.553, -2.204], [-1.538, 0.888, -0.317], [-3.077, 3.553, -0.317], [-6.153, -1.776, -0.317], [-1.538, 6.217, -0.317], [-3.077, -1.776, -0.317], [-4.615, 0.888, -0.317], [-6.153, 3.553, -0.317], [-4.615, -2.664, 0.314], [-6.153, 0.0, 0.314], [-3.077, 0.0, 0.314], [-4.615, 2.664, 0.314], [0.0, 0.0, 0.314], [-1.538, 2.664, 0.314], [-3.077, 5.329, 0.314], [-4.615, -2.664, 2.206], [-6.153, 0.0, 2.206], [-3.077, 0.0, 2.206], [-4.615, 2.664, 2.206], [0.0, 0.0, 2.206], [-1.538, 2.664, 2.206], [-3.077, 5.329, 2.206], [-1.538, 0.888, 2.831], [-3.077, 3.553, 2.831], [-6.153, -1.776, 2.831], [-1.538, 6.217, 2.831], [-3.077, -1.776, 2.831], [-4.615, 0.888, 2.831], [-6.153, 3.553, 2.831], [-1.537, 0.887, 4.74], [-3.077, 3.557, 4.724], [-6.154, -1.775, 4.717], [-1.539, 6.218, 4.74], [-3.076, -1.775, 4.74], [-4.611, 0.886, 4.725], [-6.157, 3.552, 4.725], [-6.152, -3.543, 5.343], [-1.532, 4.436, 5.343], [-4.624, -0.891, 5.343], [-6.144, 1.773, 5.342], [-1.538, -0.888, 5.352], [-3.077, 1.786, 5.341], [-4.623, 4.436, 5.342], [-3.075, 1.799, 7.234], [-4.634, 4.429, 7.235], [-6.135, 1.766, 7.236], [-1.518, 4.428, 7.24], [-6.15, -3.527, 7.239], [-4.636, -0.897, 7.239], [-1.538, -0.888, 7.332], [-7.616, 2.713, 7.808], [-3.075, 5.239, 7.808], [-3.155, 0.044, 7.807], [-4.614, 2.664, 7.888], [-4.615, -2.665, 7.904], [-1.539, 2.668, 7.904], [-6.15, 0.001, 7.905], [-1.538, -0.889, 9.554], [-6.144, -5.303, 9.72], [-3.062, 5.308, 9.72], [-3.103, -0.005, 9.721], [-4.615, 2.665, 9.778], [-1.571, 2.692, 9.813], [-4.624, -2.703, 9.814], [-6.118, 0.015, 9.815], [-6.166, 1.819, 10.462], [-3.106, 1.745, 10.462], [-4.576, 4.431, 10.465], [-6.215, -3.554, 10.477], [-4.584, -0.937, 10.481], [-1.512, 4.494, 10.482], [-1.557, -0.875, 12.612], [-5.473, 0.435, 13.19], [-4.605, -3.473, 13.193], [-2.285, 3.06, 13.193], [-3.082, 0.884, 16.739], [-6.168, -1.762, 16.834], [-3.848, 4.913, 16.739], [-6.955, 2.239, 16.742], [-3.851, -1.33, 20.291], [-0.782, 1.332, 20.302], [-4.621, 2.664, 20.29], [-1.554, 5.33, 20.302], [-4.596, -3.565, 23.803], [-1.551, -0.874, 23.801], [-5.403, 0.417, 23.806], [-2.312, 3.1, 23.86]]}, "structure_relaxed_in_r2scan": {"lattice_angstrom": [[-1.538, 7.993, 0.0], [-6.153, -5.329, 0.0], [-0.789, -4.952, 40.147]], "species": ["Sr", "Sr", "Sr", "Sr", "C", "C", "C", "C", "C", "C", "C", "Si", "Si", "Si", "Si", "Si", "Si", "Si", "C", "C", "C", "C", "C", "C", "C", "Si", "Si", "Si", "Si", "Si", "Si", "Si", "C", "C", "C", "C", "C", "C", "C", "Si", "Si", "Si", "Si", "Si", "Si", "Si", "C", "C", "C", "C", "C", "C", "C", "Si", "Si", "Si", "Si", "Si", "Si", "Si", "C", "C", "C", "C", "C", "C", "C", "Si", "Si", "Si", "Si", "Si", "Si", "Si", "C", "C", "C", "C", "C", "C", "C", "Si", "Si", "Si", "Si", "Si", "Si", "Si", "C", "C", "C", "C", "C", "C", "C", "Si", "Si", "Si", "Si", "Si", "Si", "Si", "C", "C", "C", "C", "C", "C", "C", "Si", "Si", "Si", "Si", "Si", "Si", "Si", "Si", "C", "C", "C", "C", "C", "C", "C", "Si", "Si", "Si", "Si", "Si", "Si", "Sr", "Sr", "Sr", "Sr", "Sr", "Sr", "Sr", "Sr", "Sr", "Sr", "Sr", "Sr", "Sr", "Sr", "Sr", "Sr"], "cartesian_positions_angstrom": [[-4.611, -0.888, -12.481], [-2.805, 5.707, -12.344], [-5.088, 2.711, -12.345], [-1.348, 2.232, -12.345], [-3.079, 3.551, -10.521], [-4.638, 0.875, -10.424], [-3.078, -1.755, -10.425], [-6.135, -1.792, -10.425], [-1.537, 0.885, -10.309], [-1.542, 6.219, -10.308], [-6.159, 3.548, -10.308], [-1.521, 4.419, -9.817], [-4.609, 4.468, -9.817], [-3.107, 1.768, -9.818], [-6.175, 1.748, -9.754], [-6.124, -3.557, -9.755], [-1.555, -0.86, -9.756], [-4.618, -0.889, -9.728], [-4.606, 4.44, -7.882], [-1.544, 4.432, -7.882], [-3.082, 1.784, -7.882], [-4.616, -0.889, -7.848], [-6.15, 1.774, -7.845], [-6.155, -3.549, -7.845], [-1.542, -0.892, -7.846], [-1.544, 2.664, -7.253], [-4.612, 2.668, -7.253], [-3.075, 5.324, -7.254], [-3.077, 0.01, -7.246], [-4.607, -2.67, -7.246], [-6.163, -0.005, -7.246], [-6.154, -5.329, -7.242], [-4.611, -2.665, -5.341], [-6.157, -0.004, -5.341], [-3.079, 0.004, -5.342], [-4.614, 2.666, -5.343], [-0.001, -0.0, -5.337], [-1.542, 2.664, -5.344], [-3.076, 5.326, -5.344], [-6.154, -3.552, -4.73], [-1.541, 4.438, -4.728], [-4.616, -0.888, -4.729], [-6.153, 1.776, -4.73], [-1.54, -0.889, -4.73], [-3.078, 1.779, -4.728], [-4.613, 4.44, -4.728], [-6.153, -3.553, -2.831], [-1.538, 4.441, -2.831], [-4.615, -0.888, -2.831], [-6.153, 1.776, -2.831], [-1.538, -0.888, -2.831], [-3.077, 1.776, -2.831], [-4.615, 4.441, -2.831], [-1.538, 0.888, -2.204], [-3.077, 3.553, -2.204], [-6.153, -1.776, -2.204], [-1.538, 6.217, -2.204], [-3.077, -1.776, -2.204], [-4.615, 0.888, -2.204], [-6.153, 3.553, -2.204], [-1.538, 0.888, -0.317], [-3.077, 3.553, -0.317], [-6.153, -1.776, -0.317], [-1.538, 6.217, -0.317], [-3.077, -1.776, -0.317], [-4.615, 0.888, -0.317], [-6.153, 3.553, -0.317], [-4.615, -2.664, 0.314], [-6.153, 0.0, 0.314], [-3.077, 0.0, 0.314], [-4.615, 2.664, 0.314], [0.0, 0.0, 0.314], [-1.538, 2.664, 0.314], [-3.077, 5.329, 0.314], [-4.615, -2.664, 2.206], [-6.153, 0.0, 2.206], [-3.077, 0.0, 2.206], [-4.615, 2.664, 2.206], [0.0, 0.0, 2.206], [-1.538, 2.664, 2.206], [-3.077, 5.329, 2.206], [-1.538, 0.888, 2.831], [-3.077, 3.553, 2.831], [-6.153, -1.776, 2.831], [-1.538, 6.217, 2.831], [-3.077, -1.776, 2.831], [-4.615, 0.888, 2.831], [-6.153, 3.553, 2.831], [-1.538, 0.888, 4.737], [-3.076, 3.558, 4.723], [-6.153, -1.776, 4.716], [-1.54, 6.218, 4.736], [-3.076, -1.774, 4.737], [-4.612, 0.886, 4.723], [-6.158, 3.552, 4.723], [-6.151, -3.543, 5.346], [-1.531, 4.435, 5.346], [-4.624, -0.891, 5.347], [-6.145, 1.774, 5.344], [-1.538, -0.887, 5.35], [-3.078, 1.785, 5.344], [-4.621, 4.436, 5.343], [-3.077, 1.795, 7.229], [-4.63, 4.433, 7.228], [-6.137, 1.769, 7.228], [-1.518, 4.429, 7.234], [-6.152, -3.528, 7.235], [-4.636, -0.898, 7.236], [-1.538, -0.886, 7.315], [-7.614, 2.715, 7.818], [-3.071, 5.239, 7.818], [-3.158, 0.042, 7.82], [-4.615, 2.666, 7.891], [-4.615, -2.671, 7.915], [-1.544, 2.668, 7.913], [-6.148, 0.005, 7.914], [-1.538, -0.888, 9.535], [-6.155, -5.301, 9.719], [-3.053, 5.318, 9.718], [-3.098, -0.014, 9.722], [-4.614, 2.666, 9.766], [-1.578, 2.697, 9.806], [-4.623, -2.712, 9.81], [-6.107, 0.02, 9.808], [-6.168, 1.827, 10.476], [-3.111, 1.74, 10.478], [-4.563, 4.433, 10.477], [-6.234, -3.543, 10.49], [-4.584, -0.958, 10.494], [-1.492, 4.505, 10.492], [-1.563, -0.877, 12.448], [-5.467, 0.431, 13.112], [-4.598, -3.497, 13.102], [-2.268, 3.06, 13.106], [-3.064, 0.894, 16.698], [-6.178, -1.783, 16.901], [-3.84, 4.907, 16.702], [-6.964, 2.255, 16.703], [-3.843, -1.281, 20.31], [-0.806, 1.321, 20.345], [-4.615, 2.636, 20.247], [-1.547, 5.361, 20.352], [-4.616, -3.586, 23.847], [-1.514, -0.877, 23.857], [-5.434, 0.392, 23.813], [-2.291, 3.108, 23.972]]}}, {"contact_face": "(111)", "contact_strains_percent": [7.0, 7.0], "area_angstrom2": 73.8, "formula": "C81Si83Sr21", "electron_barrier_eV": 1.4, "hole_barrier_eV": 1.51, "interface_energy_J_per_m2": 1.41, "rough_electron_barrier_at_the_opposite_face_eV": 2.6, "k_mesh": [4, 4, 1], "largest_force_eV_per_angstrom": 0.187, "relaxation_settled": true, "thickest_mixed_layer_angstrom": 0.0, "contact_atoms": 21, "contact_atoms_over_3.6_angstrom_from_the_semiconductors": 10, "structure_from_the_learned_potential": {"lattice_angstrom": [[9.23, 0.0, 0.0], [-4.615, 7.993, 0.0], [0.075, -1.0, 39.317]], "species": ["Sr", "Sr", "Sr", "Sr", "Sr", "C", "C", "C", "C", "C", "C", "C", "C", "C", "Si", "Si", "Si", "Si", "Si", "Si", "Si", "Si", "Si", "C", "C", "C", "C", "C", "C", "C", "C", "C", "Si", "Si", "Si", "Si", "Si", "Si", "Si", "Si", "Si", "C", "C", "C", "C", "C", "C", "C", "C", "C", "Si", "Si", "Si", "Si", "Si", "Si", "Si", "Si", "Si", "C", "C", "C", "C", "C", "C", "C", "C", "C", "Si", "Si", "Si", "Si", "Si", "Si", "Si", "Si", "Si", "C", "C", "C", "C", "C", "C", "C", "C", "C", "Si", "Si", "Si", "Si", "Si", "Si", "Si", "Si", "Si", "C", "C", "C", "C", "C", "C", "C", "C", "C", "Si", "Si", "Si", "Si", "Si", "Si", "Si", "Si", "Si", "C", "C", "C", "C", "C", "C", "C", "C", "C", "Si", "Si", "Si", "Si", "Si", "Si", "Si", "Si", "Si", "C", "C", "C", "C", "C", "C", "C", "C", "C", "Si", "Si", "Si", "Si", "Si", "Si", "Si", "Si", "Si", "C", "C", "C", "C", "C", "C", "C", "C", "C", "Si", "Si", "Si", "Si", "Si", "Si", "Si", "Si", "Si", "Si", "Sr", "Si", "Sr", "Sr", "Sr", "Sr", "Sr", "Sr", "Sr", "Sr", "Sr", "Sr", "Sr", "Sr", "Sr", "Sr", "Sr"], "cartesian_positions_angstrom": [[1.535, 4.83, -12.485], [-1.296, 7.661, -12.376], [4.376, 7.671, -12.368], [-1.436, 2.907, -12.334], [4.494, 2.909, -12.33], [1.537, 0.844, -10.49], [7.706, 0.904, -10.449], [4.598, 0.904, -10.449], [6.151, 3.549, -10.422], [3.045, 3.577, -10.395], [0.028, 3.576, -10.398], [4.597, 6.211, -10.363], [-1.524, 6.211, -10.363], [1.536, 6.217, -10.35], [0.033, 1.774, -9.836], [3.04, 1.774, -9.836], [6.151, 1.756, -9.829], [-3.078, 7.077, -9.807], [4.609, 4.464, -9.796], [3.051, 7.109, -9.791], [-1.536, 4.464, -9.797], [0.021, 7.109, -9.79], [1.536, 4.443, -9.704], [6.15, 1.77, -7.884], [0.009, 1.773, -7.888], [3.065, 1.771, -7.887], [4.613, 4.437, -7.862], [-3.08, 7.105, -7.863], [3.076, 7.113, -7.855], [-1.539, 4.435, -7.862], [-0.002, 7.115, -7.855], [1.536, 4.444, -7.814], [4.609, 2.657, -7.271], [7.692, 2.656, -7.271], [0.001, 0.002, -7.26], [3.07, 0.001, -7.259], [6.152, 5.326, -7.253], [6.152, 0.003, -7.248], [1.537, 2.656, -7.246], [3.084, 5.336, -7.239], [-0.011, 5.337, -7.24], [0.0, 0.001, -5.344], [7.692, 2.663, -5.352], [6.151, 5.327, -5.342], [-1.54, 7.996, -5.344], [1.536, 2.662, -5.338], [-0.004, 5.331, -5.335], [1.536, 7.994, -5.339], [4.613, 2.661, -5.352], [3.078, 5.332, -5.334], [3.077, 7.109, -4.729], [6.153, 1.777, -4.733], [4.615, 4.438, -4.731], [-3.077, 7.105, -4.732], [-0.002, 1.775, -4.73], [-1.541, 4.439, -4.731], [-0.003, 7.107, -4.729], [3.077, 1.776, -4.73], [1.538, 4.442, -4.729], [3.077, 7.105, -2.831], [6.153, 1.776, -2.831], [4.615, 4.441, -2.831], [-3.077, 7.105, -2.831], [0.0, 1.776, -2.831], [-1.538, 4.441, -2.831], [0.0, 7.105, -2.831], [3.077, 1.776, -2.831], [1.538, 4.441, -2.831], [1.538, 6.217, -2.204], [4.615, 0.888, -2.204], [3.077, 3.553, -2.204], [4.615, 6.217, -2.204], [7.692, 0.888, -2.204], [6.153, 3.553, -2.204], [-1.538, 6.217, -2.204], [1.538, 0.888, -2.204], [0.0, 3.553, -2.204], [1.538, 6.217, -0.317], [4.615, 0.888, -0.317], [3.077, 3.553, -0.317], [4.615, 6.217, -0.317], [7.692, 0.888, -0.317], [6.153, 3.553, -0.317], [-1.538, 6.217, -0.317], [1.538, 0.888, -0.317], [0.0, 3.553, -0.317], [0.0, 0.0, 0.314], [7.692, 2.664, 0.314], [6.153, 5.329, 0.314], [-1.538, 7.993, 0.314], [1.538, 2.664, 0.314], [0.0, 5.329, 0.314], [1.538, 7.993, 0.314], [4.615, 2.664, 0.314], [3.077, 5.329, 0.314], [0.0, 0.0, 2.206], [7.692, 2.664, 2.206], [6.153, 5.329, 2.206], [-1.538, 7.993, 2.206], [1.538, 2.664, 2.206], [0.0, 5.329, 2.206], [1.538, 7.993, 2.206], [4.615, 2.664, 2.206], [3.077, 5.329, 2.206], [1.538, 6.217, 2.831], [4.615, 0.888, 2.831], [3.077, 3.553, 2.831], [4.615, 6.217, 2.831], [7.692, 0.888, 2.831], [6.153, 3.553, 2.831], [-1.538, 6.217, 2.831], [1.538, 0.888, 2.831], [0.0, 3.553, 2.831], [1.539, 6.214, 4.726], [4.618, 0.889, 4.722], [3.075, 3.554, 4.726], [4.614, 6.216, 4.714], [7.698, 0.888, 4.722], [6.157, 3.558, 4.722], [-1.539, 6.215, 4.723], [1.537, 0.888, 4.723], [-0.001, 3.551, 4.732], [3.081, 7.104, 5.344], [6.16, 1.78, 5.336], [4.617, 4.444, 5.345], [-3.084, 7.1, 5.34], [0.004, 1.774, 5.362], [-1.537, 4.445, 5.361], [0.001, 7.102, 5.342], [3.074, 1.779, 5.342], [1.533, 4.437, 5.36], [6.168, 1.784, 7.216], [-3.095, 7.095, 7.222], [4.619, 4.444, 7.233], [3.081, 7.107, 7.232], [3.075, 1.781, 7.231], [0.002, 7.102, 7.23], [-1.532, 4.453, 7.264], [0.013, 1.774, 7.264], [1.523, 4.432, 7.268], [-1.558, 7.983, 7.813], [3.071, 5.327, 7.846], [4.629, 2.664, 7.837], [6.16, 0.012, 7.836], [-1.529, 2.67, 7.87], [6.15, 5.332, 7.891], [4.615, 7.989, 7.892], [1.548, 2.657, 7.909], [-0.002, 5.342, 7.91], [-1.582, 7.969, 9.663], [3.055, 5.317, 9.718], [4.646, 2.658, 9.718], [6.16, 0.033, 9.716], [-1.512, 2.681, 9.756], [6.146, 5.324, 9.807], [4.606, 7.989, 9.81], [1.572, 2.642, 9.871], [-0.004, 5.374, 9.87], [3.174, 1.699, 10.331], [-0.019, 7.231, 10.332], [3.039, 7.068, 10.372], [4.565, 4.432, 10.372], [6.176, 1.79, 10.424], [-0.022, 1.776, 10.466], [-1.548, 4.425, 10.468], [1.572, 4.463, 10.472], [-3.075, 7.107, 10.472], [4.086, 0.599, 12.435], [1.78, 2.51, 13.053], [-2.712, 7.301, 12.893], [-0.008, 5.624, 13.062], [7.928, 0.27, 13.178], [5.769, 4.001, 13.153], [4.655, 1.278, 15.863], [2.501, 5.367, 16.472], [-0.637, 2.694, 16.532], [-2.976, 6.744, 15.998], [1.805, 3.056, 19.813], [-0.529, 7.034, 19.503], [6.022, 3.417, 19.528], [3.988, 7.474, 19.709], [-0.747, 4.504, 22.98], [1.648, 0.68, 23.299], [3.958, 4.631, 23.065], [6.157, 0.537, 23.047]]}, "structure_relaxed_in_r2scan": {"lattice_angstrom": [[9.23, 0.0, 0.0], [-4.615, 7.993, 0.0], [-0.008, -0.78, 39.16]], "species": ["Sr", "Sr", "Sr", "Sr", "Sr", "C", "C", "C", "C", "C", "C", "C", "C", "C", "Si", "Si", "Si", "Si", "Si", "Si", "Si", "Si", "Si", "C", "C", "C", "C", "C", "C", "C", "C", "C", "Si", "Si", "Si", "Si", "Si", "Si", "Si", "Si", "Si", "C", "C", "C", "C", "C", "C", "C", "C", "C", "Si", "Si", "Si", "Si", "Si", "Si", "Si", "Si", "Si", "C", "C", "C", "C", "C", "C", "C", "C", "C", "Si", "Si", "Si", "Si", "Si", "Si", "Si", "Si", "Si", "C", "C", "C", "C", "C", "C", "C", "C", "C", "Si", "Si", "Si", "Si", "Si", "Si", "Si", "Si", "Si", "C", "C", "C", "C", "C", "C", "C", "C", "C", "Si", "Si", "Si", "Si", "Si", "Si", "Si", "Si", "Si", "C", "C", "C", "C", "C", "C", "C", "C", "C", "Si", "Si", "Si", "Si", "Si", "Si", "Si", "Si", "Si", "C", "C", "C", "C", "C", "C", "C", "C", "C", "Si", "Si", "Si", "Si", "Si", "Si", "Si", "Si", "Si", "C", "C", "C", "C", "C", "C", "C", "C", "C", "Si", "Si", "Si", "Si", "Si", "Si", "Si", "Si", "Si", "Si", "Sr", "Si", "Sr", "Sr", "Sr", "Sr", "Sr", "Sr", "Sr", "Sr", "Sr", "Sr", "Sr", "Sr", "Sr", "Sr", "Sr"], "cartesian_positions_angstrom": [[1.546, 4.813, -12.423], [-1.297, 7.649, -12.337], [4.387, 7.686, -12.324], [-1.441, 2.912, -12.288], [4.505, 2.894, -12.286], [1.536, 0.844, -10.483], [7.7, 0.902, -10.436], [4.6, 0.899, -10.438], [6.149, 3.556, -10.402], [3.039, 3.577, -10.384], [0.03, 3.578, -10.386], [4.591, 6.21, -10.338], [-1.52, 6.21, -10.334], [1.536, 6.212, -10.325], [0.036, 1.774, -9.831], [3.035, 1.77, -9.831], [6.149, 1.754, -9.818], [-3.079, 7.076, -9.801], [4.604, 4.464, -9.777], [3.044, 7.11, -9.773], [-1.536, 4.464, -9.776], [0.027, 7.11, -9.774], [1.534, 4.437, -9.682], [6.152, 1.772, -7.887], [0.007, 1.775, -7.893], [3.066, 1.775, -7.893], [4.611, 4.437, -7.861], [-3.079, 7.103, -7.87], [3.075, 7.114, -7.855], [-1.538, 4.436, -7.861], [-0.001, 7.113, -7.855], [1.537, 4.446, -7.811], [4.611, 2.658, -7.266], [7.692, 2.658, -7.266], [0.0, 0.004, -7.259], [3.072, 0.004, -7.26], [6.151, 5.323, -7.25], [6.152, 0.008, -7.245], [1.537, 2.656, -7.246], [3.084, 5.337, -7.235], [-0.011, 5.336, -7.235], [0.001, 0.003, -5.347], [7.692, 2.661, -5.351], [6.152, 5.33, -5.343], [-1.541, 7.995, -5.347], [1.538, 2.661, -5.342], [-0.004, 5.333, -5.336], [1.538, 7.996, -5.341], [4.612, 2.661, -5.351], [3.078, 5.332, -5.336], [3.078, 7.109, -4.727], [6.152, 1.777, -4.73], [4.615, 4.438, -4.729], [-3.078, 7.107, -4.729], [-0.001, 1.775, -4.728], [-1.54, 4.438, -4.729], [-0.002, 7.109, -4.726], [3.076, 1.775, -4.728], [1.538, 4.441, -4.728], [3.077, 7.105, -2.831], [6.153, 1.776, -2.831], [4.615, 4.441, -2.831], [-3.077, 7.105, -2.831], [0.0, 1.776, -2.831], [-1.538, 4.441, -2.831], [0.0, 7.105, -2.831], [3.077, 1.776, -2.831], [1.538, 4.441, -2.831], [1.538, 6.217, -2.204], [4.615, 0.888, -2.204], [3.077, 3.553, -2.204], [4.615, 6.217, -2.204], [7.692, 0.888, -2.204], [6.153, 3.553, -2.204], [-1.538, 6.217, -2.204], [1.538, 0.888, -2.204], [0.0, 3.553, -2.204], [1.538, 6.217, -0.317], [4.615, 0.888, -0.317], [3.077, 3.553, -0.317], [4.615, 6.217, -0.317], [7.692, 0.888, -0.317], [6.153, 3.553, -0.317], [-1.538, 6.217, -0.317], [1.538, 0.888, -0.317], [0.0, 3.553, -0.317], [0.0, 0.0, 0.314], [7.692, 2.664, 0.314], [6.153, 5.329, 0.314], [-1.538, 7.993, 0.314], [1.538, 2.664, 0.314], [0.0, 5.329, 0.314], [1.538, 7.993, 0.314], [4.615, 2.664, 0.314], [3.077, 5.329, 0.314], [0.0, 0.0, 2.206], [7.692, 2.664, 2.206], [6.153, 5.329, 2.206], [-1.538, 7.993, 2.206], [1.538, 2.664, 2.206], [0.0, 5.329, 2.206], [1.538, 7.993, 2.206], [4.615, 2.664, 2.206], [3.077, 5.329, 2.206], [1.538, 6.217, 2.831], [4.615, 0.888, 2.831], [3.077, 3.553, 2.831], [4.615, 6.217, 2.831], [7.692, 0.888, 2.831], [6.153, 3.553, 2.831], [-1.538, 6.217, 2.831], [1.538, 0.888, 2.831], [0.0, 3.553, 2.831], [1.539, 6.212, 4.726], [4.617, 0.891, 4.723], [3.071, 3.558, 4.727], [4.613, 6.218, 4.716], [7.699, 0.893, 4.722], [6.16, 3.558, 4.722], [-1.539, 6.221, 4.725], [1.54, 0.888, 4.726], [-0.003, 3.552, 4.73], [3.079, 7.109, 5.339], [6.16, 1.782, 5.338], [4.618, 4.443, 5.338], [-3.086, 7.101, 5.348], [0.007, 1.777, 5.361], [-1.535, 4.449, 5.358], [0.003, 7.104, 5.345], [3.075, 1.784, 5.347], [1.528, 4.436, 5.361], [6.168, 1.79, 7.217], [-3.095, 7.096, 7.239], [4.617, 4.442, 7.226], [3.076, 7.109, 7.226], [3.081, 1.785, 7.24], [0.004, 7.11, 7.234], [-1.534, 4.456, 7.261], [0.013, 1.779, 7.265], [1.52, 4.433, 7.269], [-1.556, 7.987, 7.82], [3.066, 5.325, 7.837], [4.634, 2.668, 7.844], [6.161, 0.019, 7.837], [-1.528, 2.676, 7.876], [6.148, 5.327, 7.89], [4.608, 7.995, 7.889], [1.549, 2.66, 7.922], [-0.002, 5.349, 7.915], [-1.579, 7.977, 9.669], [3.044, 5.313, 9.71], [4.654, 2.668, 9.737], [6.166, 0.036, 9.721], [-1.502, 2.693, 9.752], [6.132, 5.326, 9.822], [4.595, 7.984, 9.818], [1.579, 2.651, 9.884], [0.006, 5.385, 9.87], [3.176, 1.708, 10.341], [-0.013, 7.235, 10.341], [3.038, 7.053, 10.331], [4.548, 4.447, 10.337], [6.198, 1.792, 10.438], [-0.022, 1.783, 10.487], [-1.535, 4.439, 10.47], [1.566, 4.47, 10.531], [-3.075, 7.116, 10.471], [4.114, 0.612, 12.461], [1.766, 2.508, 12.974], [-2.708, 7.288, 12.884], [-0.058, 5.608, 13.01], [7.82, 0.307, 13.004], [5.863, 3.8, 12.932], [4.4, 1.376, 15.793], [2.258, 5.633, 16.456], [-0.536, 2.33, 16.423], [-2.927, 6.413, 15.899], [1.821, 3.102, 19.75], [-0.566, 7.125, 19.515], [6.118, 3.369, 19.503], [4.016, 7.354, 19.733], [-0.734, 4.466, 22.871], [1.686, 0.67, 23.138], [4.02, 4.607, 22.967], [6.184, 0.461, 22.946]]}}], "notes_on_the_results": {"notes": ["the search could add or remove atoms at the chemical potentials given, as if from a reservoir, and the interface energy includes what that gained; had the two crystals been their only source, with pure elements left over, the same cells would give 1.38 J/m², or less if those elements reacted in turn"]}, "run_times": ["structure search with the learned potential PET-MAD, 2 runs (146 to 185 atoms): 762 to 1,070 s each on 16 vCPUs (AMD EPYC).", "r²SCAN relaxation in our DFT code, 2 runs (146 to 185 atoms): 112 to 248 s each on 16 vCPUs (AMD EPYC).", "r²SCAN single point in our DFT code (146 atoms): 272 s on 16 vCPUs (AMD EPYC).", "r²SCAN single point in our DFT code (185 atoms): 273 s on 16 vCPUs (AMD EPYC)."]}